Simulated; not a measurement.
{"formula": "BaSb2Se4", "space_group": "P2_1/c", "property": "point defect", "of": {"defect": "F on Se's site", "site": ["Se", "4e", 0.2321, 0.1553, 0.5717]}, "method": {"name": "r²SCAN+rVV10 supercell at one k-point, searched from several starting structures in PBEsol, corrected for its size, and set against HSE06's band edges", "program": "VASP 6.6.1, with our DFT code for the band edges and the permittivity, and pydefect 0.10.1 for the correction"}, "notes": ["F₂ is taken as no richer than at 1000 K and 1 bar, and all else is at 0 K.", "Only the nearest neighbours are listed, so longer bonds may be left out.", "The remaining notes are on the crystal's structure and ground state.", "The gap in r²SCAN+rVV10 is typically 20 to 30% too narrow, by our tests."], "structure": {"cell": {"a": 8.572, "b": 20.863, "c": 12.495, "beta": 132.21}, "sites": [["Ba", "4e", 0.1572, 0.1913, 0.1053], ["Ba", "4e", 0.3378, 0.7039, 0.8951], ["Sb", "4e", 0.0106, 0.5058, 0.3551], ["Sb", "4e", 0.1611, 0.6224, 0.1422], ["Sb", "4e", 0.3773, 0.1108, 0.882], ["Sb", "4e", 0.3956, 0.0347, 0.5936], ["Se", "4e", 0.0168, 0.0362, 0.6654], ["Se", "4e", 0.1906, 0.6454, 0.3595], ["Se", "4e", 0.2017, 0.2172, 0.8564], ["Se", "4e", 0.2321, 0.1553, 0.5717], ["Se", "4e", 0.2343, 0.5879, 0.6787], ["Se", "4e", 0.3174, 0.7301, 0.1461], ["Se", "4e", 0.3643, 0.0584, 0.0695], ["Se", "4e", 0.3978, 0.0758, 0.3967]], "relaxed_in": "r²SCAN+rVV10", "starting_structure": "a measured one from the Crystallography Open Database"}, "values": {"host_band_gap_eV": 1.64, "stable_charges": [1, -1], "transition_levels": [{"charges": "+1/-1", "above_valence_band_eV": 0.85, "below_conduction_band_eV": 0.8}], "formation_energy_with_fermi_level_at_valence_band_top_eV": {"+1": 0.36, "0": 1.41, "-1": 2.06}, "formation_energy_with_fermi_level_in_mid_gap_eV": 1.19, "growth_for_these_energies": {"favours_the_defect": "most", "chemical_potentials_from_elements_at_0_K_eV": {"F": -4.06, "Se": -0.48}, "in_equilibrium_with": ["elemental Sb", "solid Sb₂Se₃ from the Materials Project", "solid BaSbSe₂F from the Materials Project"]}, "capture_of_a_carrier": {"charge_before": 0, "captures": "electron", "zero_phonon_line_eV": 1.0, "relaxation_energy_eV": 0.58, "mean_phonon_energy_meV": 11, "huang_rhys_factor": 51.0, "classical_barrier_to_nonradiative_capture_eV": 0.07, "emission_peak_if_radiative_eV": 0.41, "emission_width_at_300_K_eV": 0.41}}, "ground_state": {"method": "r²SCAN+rVV10", "program": "our DFT code", "energy_above_hull_meV_per_atom": 0, "magnetic_order": "none"}, "notes_on_the_results": {"notes": ["Charges from +1 to −1 were calculated, in a supercell of 112 atoms whose images lie 12.5 Å apart. There, at one mean-value k-point, away from Γ, VASP relaxed 13 defect structures with PBEsol, and then, with r²SCAN+rVV10, the best at each charge that the defect held. A relaxation stops, often at its first step in the second functional, once it is predicted to gain under 4 meV more in the first or 8 meV in the second, and that gain is counted. One that runs out of steps may have up to 50 meV left. The size correction (after Kumagai and Oba) uses a static permittivity of 17 to 50 by axis. Of three sites it is on the one that is lowest at a charge of +1, by 0.06 and 0.08 eV in PBEsol. Its other charges were started only there, and on another site its levels may differ. Of the eight sites that Se has, only three were calculated.", "Aligned by the mean electrostatic potential, HSE06's valence-band top lies 0.21 eV below r²SCAN+rVV10's, and its conduction-band bottom 0.16 eV above r²SCAN+rVV10's, whose gap is 1.27 eV with the supercell's settings. These values leave out spin–orbit coupling, which narrows the ground state's gap by 0.07 eV. Unless it is said below, a deep level stays put while those edges move, so its depth changes by that edge's shift.", "The level (+1/−1) takes more than one electron at once (negative U), and there the charge 0 lies 0.20 eV higher.", "At a charge of +1, it has 1 Sb at 2.05 Å and 1 Ba at 2.85 Å, where Se had 3 Sb at 2.62 to 3.31 Å and 2 Ba at 3.34 to 3.57 Å (of which 1 Ba is now 4.17 Å away and 2 Sb are now 3.33 to 3.85 Å away), and lies 0.7 Å off the site. At a charge of −1, it has 1 Sb at 2.20 Å and 2 Ba at 2.73 to 2.81 Å, where Se had 3 Sb at 2.62 to 3.31 Å and 2 Ba at 3.34 to 3.57 Å (of which 2 Sb are now 3.63 to 3.69 Å away), and lies 0.8 Å off the site, and one Sb atom has moved 1.1 Å towards the defect's site.", "At a charge of 0 the defect can capture an electron from the conduction-band bottom, which frees 1.00 eV. The atoms then move, by 8.8 amu^½ Å in mass-weighted distance, and give 0.58 eV to phonons, so the emission peaks at 0.41 eV. Of that relaxation, 0.06 eV is the correction for the cell's size, mostly for the ions' polarisation beyond it. The motion and its forces are only those within the cell. By the forces that set off that motion, the phonons' mean energy is 11 meV, and so the Huang–Rhys factor is 51. That makes the band 0.19 eV wide at half its height in the cold, and 0.41 eV at 300 K. The two states' parabolas cross 0.07 eV up, which is the classical barrier to capture without light. Any error in HSE06's gap passes into these energies. This capture is at the level (0/−1), 0.65 eV above the valence-band top and 1.00 eV below the conduction-band bottom. That isn't among the levels above, since the state at a charge of 0 misses being stable by 0.20 eV where it comes nearest. In that state, with one unpaired electron and 46% of the atoms' spin on one Sb, it has 1 Sb at 2.26 Å and 2 Ba at 2.76 to 2.80 Å, where Se had 3 Sb at 2.62 to 3.31 Å and 2 Ba at 3.34 to 3.57 Å (of which 2 Sb are now 3.61 to 3.72 Å away), and lies 0.8 Å off the site. Stiff modes rule the phonons' mean energy, so the Huang–Rhys factor is a lower bound. In our tests in GaN, this method's emission peaks were 0.15 to 0.9 eV too low."], "on_the_method": {"known_error": "Twenty donors' levels were 0.15 eV from measured ones on average, but the seven deeper than 0.1 eV were 0.4 off and the worst 1.4; formation energies were 0.5 eV off for Schottky and Frenkel pairs, nearly all in halides, and a like calculation of neutral oxygen vacancies was 0.8 eV off."}}, "run_times": {"this_property": ["Our DFT code, r²SCAN single point, 2 runs (56 atoms): 21 s (8 k-points) and 43 s (24 k-points) on 16 vCPUs (AMD EPYC).", "Our DFT code, r²SCAN single point with band energies, 6 runs (56 atoms, 8 k-points): from 32 s (bands at 11 k-points) to 1.9 min (bands at 53 k-points) on 16 vCPUs (AMD EPYC), summing to 7.0 min.", "Our DFT code, r²SCAN single point with band energies (56 atoms, 16 k-points, bands at 4 k-points): 3.2 min on 4 vCPUs (Intel Xeon).", "Our DFT code, HSE06 single point with band energies (56 atoms, 4 k-points, bands at 3 k-points): 95 min on 32 vCPUs (Intel Xeon).", "Our DFT code, r²SCAN DFPT Γ-point phonons, permittivity and Born charges with their ground state (56 atoms, 12 k-points, further k-points of its own for the field's response): 17 min on 16 vCPUs (AMD EPYC).", "Our DFT code, r²SCAN DFPT Γ-point phonons with their ground state (56 atoms, 36 k-points): 32 s on one H100 GPU.", "pydefect, finite-size charge corrections, 22 runs: 2 to 4 s each on 4 vCPUs (AMD EPYC), summing to 62 s.", "Its runs, timed or not, include those on the perfect crystal, and any on an element, but not those behind its hull of competing phases."]}}